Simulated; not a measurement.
{"formula": "CsTlSnSe3", "space_group": "C2/m", "property": "effective masses", "method": {"name": "r²SCAN+rVV10 without spin–orbit coupling or phonons, as the bare bands' conductivity masses, averaged over each edge's carriers at 300 K", "program": "The DFT code and BoltzTraP2 26.3.1", "known_error": "In our tests against HSE06 with spin–orbit coupling, r²SCAN's mean masses were 8% off for the electrons of 12 semiconductors and 13% off for the holes of nine, which were mostly too light."}, "notes": ["A carrier's mass is the harmonic mean over directions.", "The distance to the next band is the least at one k-point, among the states within 0.1 eV of the edge.", "Spin–orbit coupling on its heavy atoms can change the masses markedly.", "Coordinates of k are in the reciprocal axes of the conventional cell.", "The remaining notes are on the crystal's structure and ground state.", "The gap in r²SCAN+rVV10 is typically 20 to 30% too narrow, by our tests."], "caution": "Some of these results are doubtful; see the notes after them.", "values": {"electron_mass_mₑ": 0.97, "electron_masses_by_direction_mₑ": {"along b": 0.68, "at 6° from c": 0.85, "at 6° from the normal to the bc plane": 2.2}, "electron_density_of_states_mass_mₑ": 1.9, "effective_density_of_conduction_states_at_300_K_per_cm3": 6.4e+19, "conduction_bottom_at": "near k = (0.02, 0, 0.28)", "distance_to_the_next_conduction_band_eV": 0.26, "hole_mass_mₑ": 1.5, "hole_masses_by_direction_mₑ": {"along a": 0.81, "along b": 1.6, "normal to the ab plane": 8.2}, "hole_density_of_states_mass_mₑ": 3.8, "effective_density_of_valence_states_at_300_K_per_cm3": 1.9e+20, "valence_top_at": "near k = (0.51, 0.5, −0.2)", "distance_to_the_next_valence_band_eV": 0.1}, "structure": {"cell": {"a": 13.89, "b": 7.193, "c": 10.259, "beta": 124.8}, "sites": [["Cs", "4i", 0.1988, 0, 0.8346], ["Tl", "4i", 0.3983, 0, 0.6075], ["Sn", "4i", 0.1241, 0, 0.1986], ["Se", "4g", 0, 0.2649, 0], ["Se", "4i", 0.1186, 0, 0.4354], ["Se", "4i", 0.3264, 0, 0.2625]], "relaxed_in": "r²SCAN+rVV10", "starting_structure": "a calculated one, made by putting other elements into a structure from the Materials Project or the Crystallography Open Database and relaxing it with the learned potential PET-OMat"}, "ground_state": {"method": "r²SCAN+rVV10", "program": "dft", "energy_above_hull_meV_per_atom": 5, "magnetic_order": "none"}, "notes_on_the_results": {"notes": ["HSE06 puts the valence top at zone-boundary point k = (0.5, 0.5, 0), so the holes' masses may differ from these."]}, "run_times": {"this_property": ["r²SCAN+rVV10 single point with band energies, 5 runs (12 atoms, 30 k-points): from 14 s (bands at 37 k-points) to 55 s (bands at 267 k-points) on 16 vCPUs (Intel Xeon), summing to 3.0 min.", "r²SCAN+rVV10 single point with band energies (12 atoms, 30 k-points, bands at 2 k-points): 16 s on 4 vCPUs (AMD EPYC).", "BoltzTraP2, band interpolation and Boltzmann transport (12 atoms, 6 bands, 521 irreducible k-points): 3 s on 4 vCPUs (AMD EPYC).", "Together these used 50 vCPU-minutes."]}}